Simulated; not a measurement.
{"formula": "Zr3SnO8", "space_group": "P-43m", "property": "core-level binding energy in X-ray photoemission", "of": {"line": "Zr 3d5/2"}, "method": {"name": "HSE06 without the valence electrons' spin–orbit coupling, with a core electron taken out of one atom in a supercell of 48 atoms, and the valence electrons relaxed (ΔSCF)", "program": "dft", "known_error": "In our tests without moments, this calculation in HSE06 put 15 measured lines of elements past Ti too low by 0.4 to 2.8 eV, so only differences between one element's crystals should be set against measurements."}, "notes": ["The hole leaves the supercell charged. The DFT code adds 0.51 eV for its periodic images, with the electrons' permittivity of 5.0 that it gives in r²SCAN.", "Counted from the valence band's top, an energy tells as much of that top as of the atom's charge, and a spectrum that is counted from the Fermi level would lie higher.", "The energies are the calculation's own, with no measured line to set their scale. In the supercell, the DFT code's search for a lower state of the electrons was off. Satellites, vibrations and surfaces are left out.", "The remaining notes are on the crystal's structure and ground state.", "The gap in r²SCAN is typically 20 to 30% too narrow, by our tests."], "structure": {"cell": {"a": 5.128}, "sites": [["Zr", "3c", 0, 0.5, 0.5], ["Sn", "1a", 0, 0, 0], ["O", "4e", 0.2219, 0.2219, 0.2219], ["O", "4e", 0.711, 0.711, 0.711]], "relaxed_in": "r²SCAN", "starting_structure": "a calculated one from the Alexandria database"}, "values": {"binding_energy_from_the_valence_band_top_eV": 178.06, "counted_from": "the valence band's top"}, "ground_state": {"method": "r²SCAN", "program": "dft", "energy_above_hull_meV_per_atom": 48, "magnetic_order": "none"}, "notes_on_the_results": {"notes": ["The same calculation in plain r²SCAN gives 179.94 eV. Part of that difference is the core's own, and alike in all of the element's crystals."]}, "run_times": {"this_property": ["HSE06 single point (12 atoms, 32 k-points): 11 s on 16 vCPUs (Intel Xeon).", "r²SCAN DFPT permittivity and Born charges with their ground state (12 atoms, 5×5×5 k-mesh, further k-points of its own for the field's response): 9 s on 4 vCPUs (AMD EPYC 9R45).", "pydefect, image-charge correction: 2 s on 4 vCPUs (Intel Xeon).", "HSE06 ΔSCF core-level binding energy from a ground state and a spin-polarised core-hole run (48 atoms, 2×2×2 k-mesh): 5.2 min on 16 vCPUs (Intel Xeon).", "r²SCAN single point (12 atoms, 32 k-points): 6 s on 4 vCPUs (Intel Xeon).", "r²SCAN ΔSCF core-level binding energy from a ground state and a spin-polarised core-hole run (48 atoms, 2×2×2 k-mesh): 30 s on 16 vCPUs (Intel Xeon).", "Together these used 95 vCPU-minutes."]}}